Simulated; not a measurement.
{"step": "SiHBr2* → SiHBr* + Br*", "face": "Mo(111)", "about": "Part of a network of reactions for the thermal atomic layer deposition of Mo on itself. The slab was cut from the crystal at rev-vdW-DF2's lattice (a = 3.149 Å), and is 9.7 Å thick, with its lowest 50% of atoms held. In rev-vdW-DF2 its surface energy is 8% above that of the lowest face that was tried, (110). In rev-vdW-DF2's tests of this slab with Cl, CO and an adatom, a finer k-mesh than the energies' moved an energy of adsorption by up to 0.03 eV (1.5%), a wider cell (where the site was the same) by 0.010 eV (0.6%), and more held layers by 0.06 eV (3.7%), where the percentages are of those energies' mean size.", "method": "Plane-wave PAW DFT in our DFT code. rev-vdW-DF2 made the structures and vibrations, from starts that learned potentials proposed, and r²SCAN+rVV10, optB88-vdW and RPBE are single points on those structures. optB88-vdW is close kin to rev-vdW-DF2, so their agreement shows little, and RPBE has no dispersion, so it binds large fragments too weakly. A star marks what is adsorbed. Each fragment is alone in its cell on a clean face, where a film that grows is crowded and rough. Energies are electronic, with no zero-point energy unless they say so. The slab is Mo84, with its lowest 42 atoms held, in a cell of 1.20 nm² by 25 Å, with a dipole correction. Its k-mesh is 2×2 shifted for structures and 3×3 shifted for energies, which are extrapolated from a Gaussian smearing of 0.2 eV. Each energy had a search for lower electronic states. rev-vdW-DF2's also tested for a magnet, and the other methods have spin only where it found one. Wavenumbers are with the slab held still, so by the reduced mass the stretch of a bond to one of its atoms is too low, by up to about half where that atom is much the lighter. Reactants and products are each at their lowest found, and apart, from runs that aren't among those timed here. Atoms count as bonded within 1.22 times the sum of their covalent radii plus 0.1 Å, and hollows of different stacking aren't told apart.", "search": "The learned potential PET-MAD began 18 scans and 40 guesses with the bonds half made, and refined the lowest, which it also tried at 24 other places. Another learned potential climbed from 32 copies of the lowest tops. DFT tried 3 of the lowest paths, and a lower one may exist. Moves between sites and conformers are taken to be faster than the step. One calculator jumped between all these structures, which is the likely cause of any warning on its trajectory's energy.", "known_errors": ["Against 15 barriers of small molecules on Ru, Rh, Ir and NiAl, derived from measurements (three are those of functionals that match molecular beams, one of them RPBE), the mean absolute error was 0.41 eV (46% of the mean size) in rev-vdW-DF2, 0.50 (55%) in r²SCAN+rVV10, 0.35 (39%) in optB88-vdW and 0.16 (18%) in RPBE. On average rev-vdW-DF2 put the 7 from the gas 0.56 eV (77%) too low, the 5 splittings on the surface 0.29 eV (31%) too low and the 3 recombinations 0.28 eV (22%) too high. In rev-vdW-DF2, 29 differences between them of over 0.2 eV (0.87 on average) were 58% off, and 86% had the right sign. So rev-vdW-DF2 missed our pass mark (0.2 eV and 25%, with differences under 50% off and 85% right in sign). RPBE met it. Trends between faces are barely tested. No measured case had a halogen, a precursor or a large ligand, or was on Mo or a silicide.", "A random 162 steps were searched again on PET-MAD alone, about three times as hard and from another seed. In rev-vdW-DF2 its top was over 0.1 eV lower (about 14% of a typical barrier) in 24, and that much higher in 11. Only 10 of the lower ones were converged saddles that lead to the products, and those were at most 0.5 eV lower.", "As a test of the program alone, VASP made r²SCAN+rVV10 single points on the same structures for 1099 steps of smaller fragments without spin. Its barriers differed from our DFT code's by a mean 0.004 eV (0.6% of their mean size), and by at most 0.03."], "outcome": "The top is a saddle that was converged on DFT's forces, with a negative curvature along its mode. DFT relaxations from its two sides gave the structures before and after it. Those could stop at 0.05 eV/Å, so either may be a shelf and no true minimum.", "top_above_the_reactants_eV": {"rev-vdW-DF2": 0.13, "r²SCAN+rVV10": 0.17, "optB88-vdW": 0.13, "RPBE": 0.15, "range": "0.04 eV, 28% of their mean size (0.04 eV without RPBE)"}, "rates": {"about": "By transition-state theory, at kT/h over the highest in free energy of the top and the two sides, with no tunnelling, diffusion or count of equivalent paths. Where two fragments meet, a constant is per site, and is to be multiplied by both coverages. The adsorbate's atoms vibrate harmonically on a rigid slab, with imaginary modes and those under 50 cm⁻¹ raised to that, which understates the entropy of what is loosely bound.", "°C": [200, 300, 400], "forward": {"rev-vdW-DF2_zero_point_change_to_the_top_eV": -0.02, "rev-vdW-DF2_prefactor_over_the_top_at_300_°C_per_s": "5.2e+12", "log10_rate_constant_per_s": {"rev-vdW-DF2": [11.5, 11.8, 11.9], "r²SCAN+rVV10": [11.1, 11.4, 11.6], "optB88-vdW": [11.5, 11.8, 11.9], "RPBE": [11.3, 11.5, 11.7], "range": [0.4, 0.4, 0.3], "range_without_RPBE": [0.4, 0.4, 0.3]}}}, "in_rev-vdW-DF2": {"apart": {"SiHBr2*": "Br to 1 Mo (×2); Si to 4 Mo; H to 1 Mo", "Br*": "Br to 3 Mo"}, "along_the_path": {"before": {"eV_against_the_top_on_the_structures_mesh": -0.13, "parting_Si2–Br4_Å": 2.39, "bonded": "Br to 1 Mo (×2); Si to 4 Mo; H to 1 Mo"}, "top": {"eV_against_the_top_on_the_structures_mesh": 0.0, "parting_Si2–Br4_Å": 2.89, "bonded": "Br to 1 Mo (×2); Si to 3 Mo; H to 1 Mo"}, "after": {"eV_against_the_top_on_the_structures_mesh": -2.48, "parting_Si2–Br4_Å": 5.08, "bonded": "Br to 3 Mo; Si to 7 Mo; H to 1 Mo; Br to 1 Mo"}}, "at_the_top": {"bonds_to_the_slab_Å": {"Br1–Mo(s)": [2.83], "Si2–Mo(s)": [2.33, 2.58, 2.91], "H3–Mo(s)": [2.02], "Br4–Mo(s)": [2.56]}, "own_bonds_Å": {"Br1–Si2": 2.35, "Si2–H3": 1.6, "Si2–Br4": 2.89}, "bader_charge_e": -0.79, "bader_charges_e": {"Br1": -0.6, "Si2": 0.93, "H3": -0.6, "Br4": -0.53}, "work_function_eV": {"clean": 4.27, "with_it": 4.5}, "d_band_centre_of_the_bonded_atoms_when_clean_eV": -0.12, "largest_move_of_a_slab_atom_Å": 0.26, "wavenumbers_cm-1": "102i 25 37 48 67 126 160 276 355 409 941 1552", "structure_Å": "Br1 0.00 0.00 2.76; Si2 -1.25 -1.42 1.37; H3 -2.73 -1.24 1.98; Br4 -0.47 -3.92 2.60; Mo(s) 0.96 -0.04 0.09; Mo(s) -0.73 -2.10 -0.80; Mo(s) -3.51 -1.50 0.13; Mo(s) 0.04 -4.44 0.14"}}, "notes": ["SiHBr* has no energy, as it relaxed to SiH* + Br*.", "Past the top further bonds part, to give SiH* + 2 Br*, so the path doesn't end at the equation's products, and any backward rate follows only from detailed balance."], "run_times": ["a search for a fragment's poses with the learned potential PET-MAD (88 atoms): 654 s on 16 vCPUs (AMD EPYC).", "a search for a step's saddles with the learned potential PET-MAD (88 atoms): 425 s on 16 vCPUs (AMD EPYC).", "rev-vdW-DF2 search for a saddle and its ends in our DFT code, with the learned potential PET-MAD choosing the steps, 2 runs (88 atoms): 1,160 to 1,462 s each on 16 vCPUs (AMD EPYC, Intel Xeon).", "rev-vdW-DF2 relaxation of a slab in our DFT code (84 atoms): 71 s on 16 vCPUs (Intel Xeon).", "rev-vdW-DF2 single point on a slab in our DFT code, with a search for lower electronic states, 3 runs (84 to 88 atoms): 55 to 929 s each on 16 vCPUs (AMD EPYC, Intel Xeon).", "r²SCAN+rVV10 single point on a slab in our DFT code, with a search for lower electronic states, 2 runs (84 to 88 atoms): 183 to 388 s each on 16 vCPUs (AMD EPYC, Intel Xeon).", "optB88-vdW single point on a slab in our DFT code, with a search for lower electronic states, 2 runs (84 to 88 atoms): 81 to 96 s each on 16 vCPUs (AMD EPYC, Intel Xeon).", "RPBE single point on a slab in our DFT code, with a search for lower electronic states, 2 runs (84 to 88 atoms): 168 to 195 s each on 16 vCPUs (Intel Xeon).", "searches for saddles and their ends with a learned potential, and not DFT (88 atoms): 26 s on one shared H100.", "rev-vdW-DF2 force constants of an adsorbate by finite differences in our DFT code (88 atoms): 777 s on 16 vCPUs (Intel Xeon)."]}